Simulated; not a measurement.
{"formula": "Ti2CrMnIr2Al2", "space_group": "P-4m2", "property": "magnetic ordering temperature, exchange couplings and magnons", "method": {"name": "r²SCAN linear response, with a classical Monte Carlo", "program": "The DFT code and UppASD 6.0.2", "known_error": "On insulators it came within a fifth of the measured ordering temperature for 10 of 16 in our first test, but within a quarter for only 3 of 11 in a second, where it gave 0.5 to 5 times the measured one."}, "notes": ["The spins are turned slightly, with all the electrons free to relax, and the energy is mapped on E = −Σ J e·e over pairs of unit vectors, so a positive J favours parallel spins.", "The response is on a k-mesh of 128 points, with 172 empty bands and a smearing of 0.05 eV.", "The Curie–Weiss temperature is much rougher than an ordering temperature, and can have the wrong sign where couplings compete.", "A coupling's neighbours are the number of such pairs that an atom of its first site has, on average.", "With the same couplings, quantum spins S would have mean-field and Curie–Weiss temperatures (S + 1)/S times as large as these classical ones.", "For Cr, Mn, Fe and Ni, r²SCAN's couplings are about 1.1 to 1.7 times too strong (judging by Alaei et al., arXiv:2504.15764). Classical spins order too low, which partly hides that in the temperature.", "The values leave out spin–orbit coupling.", "The remaining notes are on the crystal's structure and ground state.", "r²SCAN can choose the wrong magnetic order, or give one to a crystal that really has none."], "caution": "Some of these results are doubtful; see the notes after them.", "structure": {"cell": {"a": 4.266, "c": 6.089}, "sites": [["Ti", "2g", 0, 0.5, 0.2638], ["Cr", "1a", 0, 0, 0], ["Mn", "1c", 0.5, 0.5, 0.5], ["Ir", "1b", 0.5, 0.5, 0], ["Ir", "1d", 0, 0, 0.5], ["Al", "2g", 0, 0.5, 0.7405]], "relaxed_in": "r²SCAN", "starting_structure": "a calculated one from the Open Quantum Materials Database"}, "values": {"neel_temperature_K": 471, "mean_field_temperature_K": 661, "curie_weiss_temperature_K": -286, "model_keeps_the_order": true, "magnon_bandwidth_meV": 133, "fastest_magnon_speed_km_per_s": 53, "slowest_magnon_speed_km_per_s": 40, "mean_spins_with_what_they_induce_μB": {"Cr": 3.31}, "chief_couplings": [{"pair": "Cr–Cr", "distance_Å": 4.27, "neighbours": 4, "spins": "half opposed", "J_meV": 19.5}, {"pair": "Cr–Cr", "distance_Å": 6.03, "neighbours": 4, "spins": "opposed", "J_meV": -27.2}, {"pair": "Cr–Cr", "distance_Å": 6.09, "neighbours": 2, "spins": "opposed", "J_meV": -29.0}, {"pair": "Cr–Cr", "distance_Å": 7.43, "neighbours": 8, "spins": "half opposed", "J_meV": 1.1}, {"pair": "Cr–Cr", "distance_Å": 8.57, "neighbours": 8, "spins": "parallel", "J_meV": 0.6}]}, "ground_state": {"method": "r²SCAN", "program": "dft", "energy_above_hull_meV_per_atom": 0, "magnetic_order": "antiferromagnetic"}, "notes_on_the_results": {"notes": ["In this calculation it has a gap of only 0.08 eV. That is judged on a k-mesh, between whose points so narrow a gap may close.", "All of one atom's couplings add up to: Cr +178 meV. In such a sum each counts as positive where it favours this order. The model fades them out between 7 and 14 Å, and each sum is of the faded ones, though the chief couplings are given whole. Pairs that the crystal's symmetry relates have different couplings in this order, which no Heisenberg model on a rigid lattice would give. The couplings are therefore averaged for all but the magnons, and then add up to: Cr +171 meV. In the model, parallel spins lie 122 meV per spin above this order, with the structure held.", "This order isn't quite stable in the model, but cooling it in UppASD finds nothing that is lower by a thousandth of its energy.", "The magnons are from linear spin-wave theory without anisotropy. The highest magnons lie above this calculation's gap of about 0.08 eV, though the theory assumes that they lie far below the electrons' own excitations. So their bandwidth may be far too high.", "The remaining notes are on the crystal's structure and ground state.", "Calculated moments can open a gap as narrow as this crystal's in one that is really a metal, as r²SCAN's do in TaSe₂, though a real gap may also be wider."]}, "run_times": {"this_property": ["r²SCAN single point (16 atoms, 80 k-points, spin-polarised, light settings): 22 s on 4 vCPUs (AMD EPYC).", "r²SCAN single point with exchange couplings (16 atoms, 128 k-points, spin-polarised): 3.7 min on 16 vCPUs (AMD EPYC).", "UppASD, classical Heisenberg Monte Carlo temperature scan with the model's ground state and spin waves (2 spins and 104 couplings per cell, supercells of some thousands of spins): 24 s on 16 vCPUs (AMD EPYC).", "Together these used 67 vCPU-minutes."]}}